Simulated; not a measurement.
{"formula": "NaEu(C4H4O6)(C8H4O4)·2H2O", "space_group": "C222_1", "property": "a calculation that gave no result", "of": {"calculation": "magnetocrystalline anisotropy", "settings": {"functional": "r2SCAN", "self-consistent": true}}, "method": {"name": "magnetocrystalline anisotropy, for the crystal as relaxed in r²SCAN+rVV10", "program": "dft"}, "notes": ["The remaining notes are on the crystal's structure and ground state.", "r²SCAN puts Eu's filled 4f levels too high, which narrows the gap of a compound of divalent Eu or closes it, and its volume can be 5% too small. It also binds trivalent Eu too weakly, by about 0.6 eV for each Eu atom beyond its usual error, in our test against measurement.", "Beside the open 4f shell of trivalent Ce, Eu or Yb, the gap in r²SCAN+rVV10 usually opens at the 4f levels, and was 4 to 8 times too narrow in our tests on five oxides.", "r²SCAN+rVV10 can choose the wrong magnetic order, or give one to a crystal that really has none."], "caution": "The crystal's structure or ground state is in some doubt; see the notes after the results.", "structure": {"cell": {"a": 6.805, "b": 30.416, "c": 7.496}, "sites": [["Na", "4b", 0, 0.1404, 0.25], ["Eu", "4b", 0, 0.6944, 0.25], ["H", "8c", 0.1203, 0.1045, 0.5978], ["H", "8c", 0.1124, 0.3478, 0.3769], ["H", "8c", 0.107, 0.1002, 0.9134], ["H", "8c", 0.2227, 0.2886, 0.23], ["H", "8c", 0.1865, 0.0494, 0.2256], ["H", "8c", 0.1866, 0.0324, 0.7763], ["C", "4b", 0, 0.4136, 0.25], ["C", "4b", 0, 0.4627, 0.25], ["C", "4b", 0, 0.554, 0.25], ["C", "4b", 0, 0.6027, 0.25], ["C", "8c", 0.0909, 0.2847, 0.3118], ["C", "8c", 0.1044, 0.2417, 0.4141], ["C", "8c", 0.1769, 0.4857, 0.2642], ["C", "8c", 0.1774, 0.4688, 0.7366], ["O", "8c", 0.012, 0.1012, 0.5151], ["O", "8c", 0.0396, 0.241, 0.5699], ["O", "8c", 0.0774, 0.3194, 0.4376], ["O", "8c", 0.1598, 0.3935, 0.281], ["O", "8c", 0.1611, 0.3764, 0.739], ["O", "8c", 0.1776, 0.2089, 0.3347]], "relaxed_in": "r²SCAN+rVV10", "starting_structure": "a measured one from the Crystallography Open Database"}, "ground_state": {"method": "r²SCAN+rVV10", "program": "dft", "energy_above_hull_meV_per_atom": 141, "magnetic_order": "ferromagnetic", "kind_of_order_is_decided_in_this_method": false}, "notes_on_the_results": {"notes": ["The anisotropy is not settled, since the spins' response to spin–orbit coupling comes out unstable. An unstable response may be the method's fault, or the calculated collinear order may be no minimum.", "The remaining notes are on the crystal's structure and ground state.", "Its Eu has a moment of about 6 μB, which marks it as trivalent, or nearly so. The real trivalent ion has no moment in its ground state, since its orbital moment, which is left out here, cancels its spin. r²SCAN+rVV10 also puts its one empty majority-spin 4f level at or just above the Fermi level, which closes any real gap or makes it far too narrow.", "The magnetic order is undecided, since the lowest states are too close to rank with confidence."]}, "run_times": {"this_calculation": ["r²SCAN single point with force-theorem magnetic anisotropy, stopped by an error, 3 runs (76 atoms, 36 k-points, spin-polarised): 7.4 to 12 min each on 16 vCPUs (AMD EPYC), summing to 29 min."]}}